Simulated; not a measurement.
{"formula": "ScHfCoNi", "space_group": "F-43m", "property": "magnetic moments under pressure", "method": {"name": "r²SCAN, from cells of slightly less and more volume with the shape and atoms relaxed, at 0 K", "program": "dft", "known_error": "In our tests of r²SCAN on three strongly magnetic metals, the net moment's fall with pressure was within 12% of the measured one in two of them, but three times too small in YFe₂, and in 29 crystals whose d ln m/d ln V was 1 or more, another meta-GGA found no magnetic order in half, and typically differed by a factor of two in the rest."}, "notes": ["The values leave out spin–orbit coupling.", "The remaining notes are on the crystal's structure and ground state.", "r²SCAN puts the magnetic metals Cr, Fe and Co too low in energy beside many of their compounds, so one that has been made can seem unstable, most of all where that element is among its competing phases.", "r²SCAN can give a metal moments that are too large, or that the real one lacks, and can choose the wrong order."], "caution": "The crystal's structure or ground state is in some doubt; see the notes after the results.", "values": {"log_moment_slope_with_log_volume": 1.82, "hydrostatic_bulk_modulus_GPa": 129}, "structure": {"cell": {"a": 6.321}, "sites": [["Sc", "4a", 0, 0, 0], ["Hf", "4b", 0.5, 0.5, 0.5], ["Co", "4c", 0.25, 0.25, 0.25], ["Ni", "4d", 0.75, 0.75, 0.75]], "relaxed_in": "r²SCAN", "starting_structure": "a calculated one from the Alexandria database"}, "ground_state": {"method": "r²SCAN", "program": "dft", "energy_above_hull_meV_per_atom": 66, "magnetic_order": "antiferromagnetic", "kind_of_order_is_decided_in_this_method": false}, "notes_on_the_results": {"notes": ["With 2% less and more volume (steps of 0.02 in ln V), and the shape and atoms relaxed, in the same magnetic order, the pressure changes by +2.68 and −2.49 GPa, which is a bulk modulus of 129 GPa.", "The integral of the spin density's size, which is 0.61 μB per atom, changes by −3.77% when squeezed and by +3.52% when stretched, so d ln m/d ln V is 1.82.", "The remaining notes are on the crystal's structure and ground state.", "The magnetic order is undecided, since the lowest states are too close to rank with confidence.", "In its magnetic order, a distortion strains the crystal by up to 1.6%, which is averaged out in the structure that is given."]}, "run_times": {"this_property": ["r²SCAN relaxation in a fixed cell, 5 runs (16 atoms, 384 k-points, spin-polarised): from 53 s (1 step) to 89 s (3 steps) on 16 vCPUs (AMD EPYC), summing to 5.5 min."]}}